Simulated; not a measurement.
{"formula": "Na3V(AsO4)(CO3)", "space_group": "P2_1/m", "property": "orbital make-up of the electronic states", "method": {"name": "r²SCAN+U (U = 1 eV on V), with Löwdin's projections of the states", "program": "our DFT code", "known_error": "In our tests on eleven compounds of Cr to Ni, VASP's U, which acts on other orbitals than our DFT code's, gave the d states 1 to 9 points more of the valence edge, in one made the lowest empty state another band's, and moved the d states' centre up by up to 0.4 eV and the anion's p down by up to 0.6 in the five where those were compared, while another choice of orbitals often changes a share by 10 to 60% of itself."}, "notes": ["Our DFT code projects the states on free atoms' orbitals, made orthogonal by Löwdin's method, and our own script averages over energy, so counts and shares are approximate.", "A shell's centre is the mean energy of the middle 80% of its filled states, over all its element's atoms, and its marks are the means around their 10% and 90% points. Its count includes its share of the bonds, so a formally empty shell has one too.", "What a shell has below the lowest energy that is counted, as in the 2s bands of N, O and F, is left out, so its count can be short.", "Energies are from the valence-band top, and states are counted down to −12 eV, or −17 for As 4s. A shell may have gaps between its marks, so its centre is a mean and needn't be a level. Weight in a distant band can pull a mark far out, and the centre too.", "The U lowers the filled states of the shell that it acts on and raises the empty ones, so these figures depend on its size.", "The shares of the highest filled and the lowest empty state are means over any states that are degenerate with them. Those within 0.3 eV can differ, since a flatter band nearby can outweigh that state.", "The remaining notes are on the crystal's structure and ground state.", "In our tests on oxides, the gap in r²SCAN with a U missed measured ones by 0.5 eV on average, and was about as often too wide as too narrow.", "r²SCAN+U can choose the wrong magnetic order, or give one to a crystal that really has none."], "caution": "Some of these results are doubtful; see the notes after them.", "values": {"filled_shells": {"V 3d": {"electrons_per_atom": 3.5, "centre_eV": -0.87, "lower_mark_eV": -5.7, "upper_mark_eV": -0.1}, "C 2p": {"electrons_per_atom": 1.4, "centre_eV": -8.81, "lower_mark_eV": -9.2, "upper_mark_eV": -8.3}, "As 4s": {"electrons_per_atom": 0.5, "centre_eV": -10.99, "lower_mark_eV": -11.2, "upper_mark_eV": -9.8}, "As 4p": {"electrons_per_atom": 1.2, "centre_eV": -7.42, "lower_mark_eV": -7.9, "upper_mark_eV": -6.1}, "O 2p": {"electrons_per_atom": 5.0, "centre_eV": -5.46, "lower_mark_eV": -9.3, "upper_mark_eV": -3.7}}, "shares_within_0.3_eV_of_the_valence_band_top_percent": {"V 3d": 89, "O 2p": 8, "As 4p": 1, "the rest": 2}, "shares_within_0.3_eV_of_the_conduction_band_bottom_percent": {"O 2p": 11, "As 4s": 8, "V 3d": 2, "the rest": 79}, "shares_of_the_highest_filled_state_percent": {"V 3d": 88, "O 2p": 10, "C 2p": 1, "the rest": 1}, "shares_of_the_lowest_empty_state_percent": {"O 2p": 8, "As 4s": 7, "V 3d": 1, "the rest": 83}}, "structure": {"cell": {"a": 5.191, "b": 6.874, "c": 9.029, "beta": 91.08}, "sites": [["Na", "2e", 0.2273, 0.25, 0.0808], ["Na", "4f", 0.2518, 0.5062, 0.7375], ["V", "2e", 0.7787, 0.25, 0.662], ["C", "2e", 0.7139, 0.25, 0.9445], ["As", "2e", 0.2936, 0.25, 0.4133], ["O", "2e", 0.1558, 0.25, 0.5805], ["O", "2e", 0.5137, 0.25, 0.8566], ["O", "2e", 0.6183, 0.25, 0.441], ["O", "2e", 0.6913, 0.25, 0.0852], ["O", "2e", 0.9383, 0.25, 0.8846], ["O", "4f", 0.211, 0.0572, 0.3052]], "relaxed_in": "r²SCAN+U (U = 1 eV on V)", "starting_structure": "a calculated one from the Materials Project"}, "ground_state": {"method": "r²SCAN+U", "program": "our DFT code", "energy_above_hull_meV_per_atom": 57, "magnetic_order": "antiferromagnetic"}, "notes_on_the_results": {"notes": ["The rest of the states lies in shells that aren't named, such as most elements' outer s, or in no orbital, as between the atoms. At the conduction-band bottom it is so large that the named shells are a poor description. Most metals' empty p shells aren't projected on, so their neighbours' counts and shares take in part of that weight."]}, "run_times": {"this_property": ["Our DFT code, r²SCAN+U single point with density of states (52 atoms, 36 k-points, 288-point k-mesh for the density of states, spin-polarised): 6.2 min on 16 vCPUs (Intel Xeon)."]}}